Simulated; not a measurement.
{"formula": "RuSe2", "space_group": "Pa-3", "property": "point defect", "of": {"defect": "N on Se's site"}, "method": {"name": "r²SCAN supercell at one k-point, searched from several starting structures in PBEsol, corrected for its size, and set against HSE06's band edges", "program": "VASP 6.6.1, with our DFT code for the band edges and the permittivity, and pydefect 0.10.1 for the correction", "known_error": "Twenty-four acceptors' levels were 0.26 eV from measured ones on average, and mostly too deep; formation energies were 0.5 eV off for Schottky and Frenkel pairs, nearly all in halides, and a like calculation of neutral oxygen vacancies was 0.8 eV off."}, "notes": ["N₂ is taken as no richer than at 1000 K and 1 bar, and all else is at 0 K."], "caution": "Some of these results are doubtful; see the notes after them.", "values": {"host_band_gap_eV": 1.26, "stable_charges": [3, 2, 1, -1], "further_charges_may_be_stable": true, "transition_levels": [{"charges": "+3/+2", "above_valence_band_eV": 0.53, "below_conduction_band_eV": 0.73}, {"charges": "+2/+1", "above_valence_band_eV": 0.75, "below_conduction_band_eV": 0.51}, {"charges": "+1/-1", "above_valence_band_eV": 1.05, "below_conduction_band_eV": 0.21}], "formation_energy_with_fermi_level_at_valence_band_top_eV": {"+3": 1.65, "+2": 2.18, "+1": 2.93, "0": 4.05, "-1": 5.03}, "formation_energy_with_fermi_level_in_mid_gap_eV": 3.44, "growth_for_these_energies": {"favours_the_defect": "most", "chemical_potentials_from_elements_at_0_K_eV": {"N": -1.03, "Se": -0.79}, "in_equilibrium_with": ["N₂ gas at 1000 K and 1 bar", "elemental Ru"]}, "unpaired_electrons": {"+3": 0, "+2": 1, "+1": 0, "-1": 0}, "capture_of_a_carrier": {"charge_before": -1, "captures": "hole", "zero_phonon_line_eV": 0.98, "relaxation_energy_eV": 0.28, "mean_phonon_energy_meV": 19, "huang_rhys_factor": 14.8, "classical_barrier_to_nonradiative_capture_eV": 0.44, "emission_peak_if_radiative_eV": 0.7, "emission_width_at_300_K_eV": 0.29}}, "structure": {"cell": {"a": 5.971}, "sites": [["Ru", "4a", 0, 0, 0], ["Se", "8c", 0.3803, 0.3803, 0.3803]], "relaxed_in": "r²SCAN", "starting_structure": "a measured one from the Crystallography Open Database"}, "ground_state": {"method": "r²SCAN", "program": "our DFT code", "energy_above_hull_meV_per_atom": 0, "magnetic_order": "none"}, "notes_on_the_results": {"notes": ["Charges from +3 to −1 were calculated, in a supercell of 48 atoms whose images lie 10.3 Å apart. There, at one mean-value k-point, away from Γ, VASP relaxed 16 defect structures with PBEsol, and then, with r²SCAN, the best at each charge that the defect held. A relaxation stops, often at its first step in the second functional, once it is predicted to gain under 4 meV more in the first or 8 meV in the second, and that gain is counted. One that runs out of steps may have up to 50 meV left. The size correction (after Kumagai and Oba) uses a static permittivity of 21.", "Aligned by the mean electrostatic potential, HSE06's valence-band top lies 0.56 eV below r²SCAN's, and its conduction-band bottom 0.21 eV above r²SCAN's, whose gap is 0.49 eV with the supercell's settings. Unless it is said below, a deep level stays put while those edges move, so its depth changes by that edge's shift.", "The level (+1/−1) takes more than one electron at once, but there the charge 0 lies 0.07 eV higher, so near that a negative U isn't shown.", "At a charge of −1, it has 1 Se at 1.98 Å and 3 Ru at 2.39 to 2.43 Å, where Se had 1 Se at 2.48 Å and 3 Ru at 2.49 Å. At a charge of +1, it has 2 Ru at 1.87 to 1.91 Å and 1 Se at 2.59 Å, where Se had 1 Se at 2.48 Å and 3 Ru at 2.49 Å (of which 1 Ru is now 3.24 Å away), and lies 0.7 Å off the site. At a charge of +2, with one unpaired electron and 86% of the atoms' spin on one Se and four Ru, it has 2 Ru at 1.84 Å, where Se had 1 Se at 2.48 Å and 3 Ru at 2.49 Å (of which 1 Ru is now 3.29 Å away and 1 Se is now 2.90 Å away), and lies 0.8 Å off the site. At a charge of +3, it has 2 Ru at 1.82 Å, where Se had 1 Se at 2.48 Å and 3 Ru at 2.49 Å (of which 1 Ru is now 3.31 Å away and 1 Se is now 3.04 Å away), and lies 0.8 Å off the site.", "At a charge of −1 the defect can capture a hole from the valence-band top, which frees 0.98 eV. The atoms then move, by 3.0 amu^½ Å in mass-weighted distance, and give 0.28 eV to phonons, so the emission peaks at 0.70 eV. By the forces that set off that motion, the phonons' mean energy is 19 meV, and so the Huang–Rhys factor is 15. That makes the band 0.17 eV wide at half its height in the cold, and 0.29 eV at 300 K. The two states' parabolas cross 0.44 eV up, which is the classical barrier to capture without light. Any error in HSE06's gap passes into these energies. This capture is at the level (0/−1), 0.98 eV above the valence-band top and 0.28 eV below the conduction-band bottom. That isn't among the levels above, since the state at a charge of 0 misses being stable by 0.07 eV where it comes nearest. In that state, with one unpaired electron and 82% of the atoms' spin on two Ru and one N, it has 2 Ru at 2.07 to 2.23 Å and 1 Se at 2.10 Å, where Se had 1 Se at 2.48 Å and 3 Ru at 2.49 Å (of which 1 Ru is now 2.98 Å away), and lies 0.5 Å off the site. Stiff modes rule the phonons' mean energy, so the Huang–Rhys factor is a lower bound. In our tests in GaN, this method's emission peaks were 0.15 to 0.9 eV too low.", "The level (+3/+2) lies inside r²SCAN's own valence band, and would leave the gap if it moved with that edge to HSE06's. The charge +2 is stable by only 0.11 eV, which is within this method's error, so it may not be stable at all. Only the nearest neighbours are listed, so longer bonds may be left out.", "The remaining notes are on the crystal's structure and ground state.", "At its size, the gap in r²SCAN is typically 20 to 40% too narrow, by our tests, and can be under half the real one."]}, "run_times": {"this_property": ["Our DFT code, r²SCAN single point (12 atoms, 54 k-points): 4 s on 4 vCPUs (AMD EPYC).", "Our DFT code, HSE06 single point (12 atoms, 5×5×5 k-mesh): 40 s on 16 vCPUs (Intel Xeon).", "Our DFT code, r²SCAN single point with band energies (12 atoms, 5×5×5 k-mesh, bands at 4 k-points): 4 s on 4 vCPUs (AMD EPYC).", "Our DFT code, r²SCAN DFPT Γ-point phonons, permittivity and Born charges with their ground state (12 atoms, 108 k-points, further k-points of its own for the field's response): 57 s on 16 vCPUs (AMD EPYC).", "pydefect, finite-size charge corrections, 18 runs: 1 s each on 4 vCPUs (AMD EPYC), summing to 18 s.", "Its runs, timed or not, include those on the perfect crystal, and any on an element, but not those behind its hull of competing phases."]}}